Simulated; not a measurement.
{"formula": "Ba8RhPt2In", "space_group": "P2/m", "property": "optical response and colour of a metal", "method": {"name": "r²SCAN", "program": "dft", "known_error": "In our tests on 21 metals, its reflectance near 633 nm missed the measured one by 4 percentage points in the median, but by 19 to 28 in copper, TiN and AuAl₂, and in an earlier test by 38 in VN."}, "notes": ["The spectrum is that of independent particles, without local fields or spin–orbit coupling. The free electrons' damping isn't calculated, but taken as 0.1 eV. The transitions between bands are smeared by 0.1 eV, and their lifetimes, which would smooth peaks and dips, are left out.", "A reflectance is a flat surface's at normal incidence, and the colour is that of its mirror reflection in daylight. They and ε are means over polarisations. The film is free-standing and has that mean ε, and the sunlight is AM1.5G. The sphere is far smaller than the wavelength, and a value for a range is a mean over photon energy.", "The lowest plasmon is taken as the first energy at which ε₁ rises through zero with an ε₂ under 2, or under 5 if that zero is sharp. The strongest peak of energy loss can lie far higher. Over 8 eV ε₁ often grazes zero, so the plasmon can be many eV wide, and another zero could have counted. Its energy hasn't been tested against measurement."], "structure": {"cell": {"a": 7.565, "b": 9.728, "c": 7.587, "beta": 91.72}, "sites": [["Ba", "2m", 0.2932, 0, 0.7009], ["Ba", "2n", 0.3165, 0.5, 0.6772], ["Ba", "4o", 0.2049, 0.2214, 0.1989], ["Rh", "1a", 0, 0, 0], ["Pt", "2l", 0.5, 0.2436, 0.5], ["In", "1b", 0, 0.5, 0]], "relaxed_in": "r²SCAN", "starting_structure": "a calculated one from the Alexandria database"}, "values": {"unscreened_plasma_energy_of_free_electrons_eV": 1.64, "least_unscreened_plasma_energy_over_polarisations_eV": 1.54, "polarisation_of_plasmon_and_onset": "in the direction in which the crystal conducts best", "lowest_plasmon_eV": 8.66, "interband_onset_eV": null, "reflectance_percent": {"450 nm": 33, "550 nm": 51, "633 nm": 54, "650 nm": 54}, "permittivity_at_633_nm": {"ε1": -4.8, "ε2": 12}, "interband_ε2": {"0.5 eV": 24, "0.75 eV": 25, "1 eV": 20, "1.25 eV": 18, "1.5 eV": 18, "2 eV": 11, "3 eV": 5.5, "5 eV": 3.1}, "plasmonic_quality_−ε1/ε2_at_633_nm": 0.39, "colour_CIELAB": {"L*": 76, "a*": -1, "b*": 18, "C*": 18}, "sunlight_absorbed_by_an_opaque_piece_percent": 52, "daylight_through_a_10_nm_film_percent": 47, "width_of_hyperbolic_range_eV": 0.0, "absorption_of_a_small_sphere_in_water_um2_per_um3": {"400 to 700 nm": 34, "700 to 1350 nm": 7.7}, "mean_interband_ε2_from_800_to_2500_nm": 21}, "ground_state": {"method": "r²SCAN", "program": "dft", "energy_above_hull_meV_per_atom": 64, "magnetic_order": "none"}, "notes_on_the_results": {"notes": ["The free electrons' plasma energy is 1.64 eV (1.8 along b, 1.6 nearly perpendicular to the bc plane and 1.5 at 3° from c). The plasmon is given for light polarised in the direction in which the crystal conducts best. That polarisation's ε₁ first rises through zero at 0.34 eV, but with an ε₂ of 33 that is too damped to count as a plasmon. The lowest zero that is sharp, or has little loss, is the plasmon at 8.66 eV.", "Up to 8 eV, the mean ε₂ of the transitions between bands has a local peak of 6.2 at 3.6 eV. For light polarised in the direction in which the crystal conducts best, the ε₂ of the transitions between bands is already over 1 at 0.3 eV, the lowest energy that is looked at, so no onset is given. A clear window, in which it stays under 1 just above the plasmon, is looked for only where the plasmon lies under 5 eV.", "At 633 nm, by axis, ε is −7.3 + 15i at 38° from a, −4.9 + 13i at 36° from c and −2.2 + 8.7i along b. Depending on the polarisation, the reflectance runs from 46 to 61%, a contrast of 14 points by the unrounded values.", "The absorption of a small sphere of it in water has no strong, clear peak between 0.5 and 5 eV, but rises to 97 μm² per μm³ by 5 eV. The sphere's plasmon needs ε₁ near −3.5 and a small ε₂.", "From 2.53 eV to 3.69 eV, ε₁ is negative for one polarisation and positive for another, and that is the widest of several such stretches. But to count as hyperbolic it has to be larger in size than ε₂ in both, and no such range is 0.05 eV wide. Within that stretch it comes nearest at 3.40 eV, where ε is −1.3 + 4.9i at 46° from c and 2.7 + 5.2i along b.", "The remaining notes are on the crystal's structure and ground state.", "The crystal's structure is within 0.1 Å of space group Cmmm."]}, "run_times": {"this_property": ["r²SCAN single point with independent-particle optics (12 atoms, 96 k-points, 48-point k-mesh for the optics, 273 bands, k·p interpolation between the k-points): 67 s on 16 vCPUs (AMD EPYC)."]}}